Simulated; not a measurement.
{"formula": "C3H7CdNO6", "space_group": "Pna2_1", "property": "spin–orbit splittings at the band edges", "method": {"name": "r²SCAN with spin–orbit coupling", "program": "dft", "known_error": "In our tests on 11 semiconductors with no atom heavier than tellurium, r²SCAN's split-off energies were typically 5% under the measured ones (in Carrier and Wei, arXiv:cond-mat/0403409), while its gaps are usually too narrow, and its spin splittings have had only one test against measurement (Sakano et al., arXiv:1205.3005)."}, "notes": ["The bands, and so the gap, were made self-consistent with spin–orbit coupling, with no atom moved.", "Coordinates of k are in the reciprocal axes of the conventional cell.", "The remaining notes are on the crystal's structure and ground state.", "The gap in r²SCAN+rVV10 is typically 20 to 30% too narrow, by our tests."], "structure": {"cell": {"a": 6.931, "b": 9.485, "c": 10.569}, "sites": [["N", "4a", 0.1643, 0.1353, -0.0029], ["H", "4a", 0.0635, 0.2342, 0.3648], ["H", "4a", 0.0225, 0.1092, 0.0177], ["H", "4a", 0.174, 0.1747, 0.9068], ["H", "4a", 0.1269, 0.7655, 0.0703], ["H", "4a", 0.2185, 0.2046, 0.0623], ["H", "4a", 0.2448, 0.0444, 0.0036], ["H", "4a", 0.1974, 0.9753, 0.3414], ["Cd", "4a", 0.0998, 0.4934, 0.2076], ["C", "4a", 0.0538, 0.7936, 0.7982], ["C", "4a", 0.2051, 0.4676, 0.9236], ["C", "4a", 0.2392, 0.7905, 0.1414], ["O", "4a", 0.0273, 0.4672, 0.9061], ["O", "4a", 0.0803, 0.7122, 0.7052], ["O", "4a", 0.1486, 0.9022, 0.8231], ["O", "4a", 0.17, 0.4031, 0.6237], ["O", "4a", 0.2368, 0.2048, 0.7307], ["O", "4a", 0.2151, 0.9582, 0.5312]], "relaxed_in": "r²SCAN+rVV10", "starting_structure": "a measured one from the Crystallography Open Database"}, "values": {"r²SCAN_gap_without_the_coupling_eV": 5.29, "r²SCAN_gap_with_the_coupling_eV": 5.29, "valence_top_at": "Γ", "conduction_bottom_at": "near k = (0, 0.25, 0)", "valence_spin_splitting_meV": 0, "valence_spin_splitting_coefficient_α_eV_Å": "under 0.05", "conduction_spin_splitting_meV": 0}, "ground_state": {"method": "r²SCAN+rVV10", "program": "dft", "energy_above_hull_meV_per_atom": 101, "magnetic_order": "none"}, "notes_on_the_results": {"notes": ["Without the coupling, neither edge is a threefold level that lies clear of the other bands, so no split-off energy is given.", "Spins at the valence edge: the band's two branches lie within 1 meV of each other. Near Γ they have no splitting that is linear in k, or one with a coefficient under 0.05 eV Å. The fit gives about 0.011, which is too small to be resolved here.", "Spins at the conduction edge: the band's two branches lie within 1 meV of each other. The edge lies 0.166 Å⁻¹ from Γ, where time reversal makes them meet, and 16 meV lower than the band there. That is more than the splitting, so the edge has been moved by something else, and no linear coefficient describes it."]}, "run_times": {"this_property": ["r²SCAN single point, 2 runs (72 atoms): 11 s (16 k-points) and 21 s (60 k-points) on 16 vCPUs (AMD EPYC).", "r²SCAN single point with band energies, 2 runs (72 atoms, 16 k-points): 22 s (bands at 13 k-points) and 36 s (bands at 41 k-points) on 16 vCPUs (AMD EPYC).", "r²SCAN+SOC single point with band energies (72 atoms, 16 k-points, with a search for the band edges over many further k-points): 5.0 min on 16 vCPUs (AMD EPYC).", "Together these used 1.7 vCPU-hours."]}}